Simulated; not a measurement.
{"formula": "CrMnGaC", "space_group": "P6_3mc", "property": "electric field gradients and quadrupole couplings", "method": {"name": "r²SCAN", "program": "dft", "known_error": "In our tests on 74 crystals, none a known magnet or with a U, 83 quadrupole couplings lay typically 10% from the measured ones, but small ones can be far off, and in four salts with nearly degenerate d orbitals Fe's Mössbauer splittings were mostly 1.6 to 3 times too large."}, "notes": ["The gradients are for atoms at rest. Vzz is the tensor's principal value of largest size. A coupling is the size of eQVzz/h, for the isotope's tabulated quadrupole moment Q (Stone, IAEA, INDC(NDS)-0833, 2021).", "The gradients are those of the magnetic state, whose order, uneven filling of the orbitals or slight distortion can give a site a gradient or an asymmetry that the structure's symmetry forbids. Where it makes a site's atoms differ, the largest is given. An NQR line leaves out the hyperfine field of that order, which would split it.", "The remaining notes are on the crystal's structure and ground state.", "r²SCAN puts the magnetic metals Cr, Fe and Co too low in energy beside many of their compounds, so one that has been made can seem unstable, most of all where that element is among its competing phases.", "r²SCAN can give a metal moments that are too large, or that the real one lacks, and can choose the wrong order."], "caution": "Some of these results are doubtful; see the notes after them.", "structure": {"cell": {"a": 2.943, "c": 12.312}, "sites": [["Cr", "2b", "1/3", "2/3", 0], ["Mn", "2b", "1/3", "2/3", 0.3312], ["Ga", "2b", "1/3", "2/3", 0.6639], ["C", "2a", 0, 0, 0.4215]], "relaxed_in": "r²SCAN", "starting_structure": "a calculated one from the Open Quantum Materials Database"}, "values": {"sites": {"Cr": {"Vzz_1e21_V_per_m2": 2.04, "asymmetry": 0.0, "isotope": "53Cr", "quadrupole_coupling_size_MHz": 7.39, "highest_NQR_line_MHz": 3.69}, "Mn": {"Vzz_1e21_V_per_m2": 1.08, "asymmetry": 0.0, "isotope": "55Mn", "quadrupole_coupling_size_MHz": 8.65, "highest_NQR_line_MHz": 2.6}, "Ga": {"Vzz_1e21_V_per_m2": -12.2, "asymmetry": 0.0, "Vzz_axis": "along c", "isotope": "69Ga", "quadrupole_coupling_size_MHz": 50.4, "highest_NQR_line_MHz": 25.2}, "C": {"Vzz_1e21_V_per_m2": 0.63, "asymmetry": 0.0}}}, "ground_state": {"method": "r²SCAN", "program": "dft", "energy_above_hull_meV_per_atom": 14, "magnetic_order": "antiferromagnetic"}, "notes_on_the_results": {"notes": ["By Löwdin's projections, Ga's p orbital along the axis of Vzz holds 1.01 electrons, and the two across it 0.66 each on average. These counts move charge from anions to cations, so they compare only between sites with like neighbours, and to about 0.03 electron. In our tests such counts followed large changes of a gradient, but not always those of about 10%.", "At Cr, Mn and C, a coarser mesh of k-points may change the gradient by up to a quarter, or by 0.04 × 10²¹ V/m² where it is small."]}, "run_times": {"this_property": ["r²SCAN single point with electric field gradients, 2 runs (8 atoms, spin-polarised): 56 s (2,904 k-points) and 93 s (5,488 k-points) on 16 vCPUs (AMD EPYC).", "r²SCAN single point (8 atoms, 1,156 k-points, spin-polarised): 33 s on 16 vCPUs (AMD EPYC).", "Together these used 49 vCPU-minutes."]}}